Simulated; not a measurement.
{"property": "hyperfine couplings of a paramagnetic defect, as ESR and ENDOR would see them", "host": "orthorhombic Si₂N₂O", "formula": "Si2N2O", "defect": "F on a site of O next to an interstitial H", "symbol": "F_O–H_i", "charge": -1, "spin_S": "1/2", "method": "Every coupling is calculated by DFT, and not measured, in the plane-wave PAW program VASP 6.6.1 (a patched build), with the tensors as in Szász, Hornos, Marsman and Gali (Phys. Rev. B 88, 075202). Each is under its method's name: the screened hybrid HSE06; DD-PBE0, an unscreened hybrid with a share of 1/ε∞ = 0.311 of exact exchange (with ε∞ from r²SCAN in our DFT code); the meta-GGA r²SCAN; or the GGA PBEsol. With less exact exchange a trapped carrier tends to spread further. The cell has 160 sites, on r²SCAN's lattice from our DFT code, with the Γ point alone, a cutoff of 400 eV and the PAW files F, H, N, O and Si_GW. The starting structure and the spin came from an earlier search over sites, shapes and spins, in r²SCAN and HSE06 in our DFT code. HSE06 relaxed it at that spin, aiming at forces under 0.05 eV/Å. Each method was then made self-consistent at that one structure and spin, from HSE06's orbitals. The contact term includes VASP's perturbative term for the core's polarisation at F, N and O, which VASP finds with a GGA's potential in every method. It leaves out the frozen core's polarisation at Si. The calculation is scalar-relativistic, with no spin–orbit coupling, and so has no g shift and no orbital term. It has no vibrations either. Nuclear spins, moments and abundances are from EasySpin's table, after Stone (IAEA INDC(NDS)-0658 and 0650).", "lab_check": "For nuclei other than transition-metal guests' own, the method passed its check against 73 measured couplings of 45 centres: HSE06's median error in a coupling's size was 7%, with 65 within 30%. DD-PBE0's was 7%, r²SCAN's 10% and PBEsol's 19%. HSE06's median error in 16 measured quadrupole couplings' sizes was 8%, and 58 of 71 centres had the point group of their source's model. Signs weren't checked, and many of the measured values were read from abstracts or from others' tables. Another 8 measured centres have no finished calculation.", "known_error": "In tests in HSE06 on a few centres, the largest coupling of the atom with the most spin changed by up to 7% in a cell twice as large (5 centres, in SiC, AlN, Si₃N₄ and HfO₂), by up to 3% with a higher cutoff and finer grids (9 centres), and by under 1% when relaxed further (10). In the first two of those tests, weaker couplings changed by up to 11% and 6%. All of those were at the Γ point. For five more centres in smaller cells of InGaZnO₄, In₂O₃ and ZnO, three of them at a mean-value point, the higher cutoff and finer grids changed none by over 4%. In narrower gaps the spin reaches further, and the errors are larger: for Se⁺ in Si, in PBEsol, 512 sites on a mesh changed the nearest Si's coupling by about 20%, and a weaker one by over a factor of two. Each PAW file was tested on a few small radicals or free ions, against all-electron X2C in PySCF in the same functional, with the coupling's operator by our own code. Each isotope below has VASP's error in a for the worst test with s-like spin, and for the worst with pure p or d spin, whose a comes from polarisation alone, where there was such a test. Those errors are percentages of the all-electron HSE06 value, and a positive one lies on the side away from zero. With p or d spin, much of r²SCAN's and PBEsol's difference from HSE06 in a is this error in the core's treatment, so b and the atoms' spins compare the functionals more fairly. The field gradients weren't tested in that way. Quadrupole couplings of B, Zn, Ga, Ge and In may be somewhat off. Searching 61 defects again, with three times the random moves, found a lower state at 7 of their 183 stable charges (4%).", "definitions": "Couplings are for H = S·A·I, with the state's whole spin S, and include the sign of the isotope's magnetic moment. The isotropic part a is the contact term. The axial part b is half of the dipolar principal value of largest size, so an axial tensor has a + 2b along its axis and a − b across it. At g = 2, 28.0 MHz splits a line by 1 mT. Vzz is the electric field gradient's principal value of largest size, and η is |Vxx − Vyy|/|Vzz|. In the methods other than HSE06, b and Vzz are from the principal values whose axes lie nearest to HSE06's. An atom's spin is the net spin, in electrons, of all the space that is nearer to it than to any other atom, so a vacancy's is shared among its neighbours. The parts by angular momentum are those within its PAW sphere, which misses much of a diffuse orbital and can take in some of a neighbour's. Places are in Å from the defect's middle. They and the axes are in the Cartesian frame of the primitive cell below. A small v is a vacancy.", "notes": ["In the search this charge was never the lowest, at any Fermi level in the gap, so it would be seen only out of equilibrium, as after light or irradiation."], "structure_in_HSE06": {"in_words": "One F lies between the sites, with 2 Si at 1.90 to 1.94 Å and 1 H at 2.20 Å. One H lies between the sites, with 2 Si at 1.76 to 1.77 Å. A 2-fold site of O is empty, 1.32 Å from the F and 1.03 Å from the H. Those two atoms are 2.20 Å apart. Of the host's other atoms, these have drawn together: Si–Si from 3.14 to 2.47 Å.", "atoms_as_element_x_y_z_spin": ["F 0.01 -0.79 -0.85 0.07", "H -0.01 0.51 0.93 0.19", "Si 1.22 0.58 -0.34 0.24", "Si -1.24 0.59 -0.33 0.24"]}, "spin_on_all_atoms_by_element": {"HSE06": {"F": 0.07, "H": 0.19, "N": 0.17, "O": 0.04, "Si": 0.53}, "DD-PBE0": {"F": 0.07, "H": 0.19, "N": 0.16, "O": 0.04, "Si": 0.53}, "r²SCAN": {"F": 0.07, "H": 0.19, "N": 0.17, "O": 0.04, "Si": 0.53}, "PBEsol": {"F": 0.07, "H": 0.19, "N": 0.18, "O": 0.05, "Si": 0.51}}, "isotopes": {"¹⁹F": {"I": "1/2", "γ/2π_MHz/T": 40.078, "natural_abundance_percent": 100.0, "tests_on_radicals": {"with s-like spin": {"all_electron_a_in_HSE06_MHz": 999, "VASP's_error_percent": {"HSE06": -1, "r²SCAN": 7, "PBEsol": 0}}, "with pure p spin": {"all_electron_a_in_HSE06_MHz": 153, "VASP's_error_percent": {"HSE06": 32, "r²SCAN": 205, "PBEsol": 59}}, "VASP's_error_in_b_in_HSE06_percent": 1}}, "¹H": {"I": "1/2", "γ/2π_MHz/T": 42.577, "natural_abundance_percent": 99.9885, "tests_on_radicals": {"with s-like spin": {"all_electron_a_in_HSE06_MHz": 1440, "VASP's_error_percent": {"HSE06": 0, "r²SCAN": 1, "PBEsol": 0}}}}, "²⁹Si": {"I": "1/2", "γ/2π_MHz/T": -8.465, "natural_abundance_percent": 4.6832, "tests_on_radicals": {"with s-like spin": {"all_electron_a_in_HSE06_MHz": -416, "VASP's_error_percent": {"HSE06": 1, "r²SCAN": -5, "PBEsol": 2}}, "with pure p spin": {"all_electron_a_in_HSE06_MHz": -145, "VASP's_error_percent": {"HSE06": 3, "r²SCAN": -15, "PBEsol": 8}}, "VASP's_error_in_b_in_HSE06_percent": -1}}, "¹⁴N": {"I": "1", "γ/2π_MHz/T": 3.078, "Q_barn": 0.02044, "natural_abundance_percent": 99.632, "tests_on_radicals": {"with s-like spin": {"all_electron_a_in_HSE06_MHz": 127, "VASP's_error_percent": {"HSE06": 2, "r²SCAN": 13, "PBEsol": 5}}, "with pure p spin": {"all_electron_a_in_HSE06_MHz": 26.2, "VASP's_error_percent": {"HSE06": 6, "r²SCAN": 67, "PBEsol": 22}}, "VASP's_error_in_b_in_HSE06_percent": 3}}, "¹⁷O": {"I": "5/2", "γ/2π_MHz/T": -5.774, "Q_barn": -0.0256, "natural_abundance_percent": 0.038, "tests_on_radicals": {"with s-like spin": {"all_electron_a_in_HSE06_MHz": -275, "VASP's_error_percent": {"HSE06": 3, "r²SCAN": 15, "PBEsol": 6}}, "with pure p spin": {"all_electron_a_in_HSE06_MHz": -58.8, "VASP's_error_percent": {"HSE06": 5, "r²SCAN": 69, "PBEsol": 19}}, "VASP's_error_in_b_in_HSE06_percent": 2}}}, "about_the_shells": "No symmetry was imposed on the runs. The approximate point group has those of the crystal's operations that keep the nearby atoms within 0.07 Å (0.2 Å in a flexible network, if its bonds match), and the main spins and their couplings within 15%, in HSE06 or on a mesh if one was run. Spins and tensors are averaged over it, since the supercell and its k-point often have less symmetry than the defect. Where they split like nuclei by more than that, the group found is too low. A shell is the nuclei of one element that lie about as far from the defect's middle and whose principal values match within about 5% of the largest, by symmetry or by chance. Its values are their mean, and its place, neighbours and axis are those of one of them. Only the defect's own atoms, those with the most spin and the most strongly coupled are given, and none that lies nearly as close to the defect's image in the next cell. The values are for one frozen structure, whose spin can be gathered on fewer atoms than ESR finds. A real centre that hops or tunnels between like distortions shows their average, and one on another of the host's sites may differ.", "approximate_point_group": "Cs", "shells": [{"nucleus": "¹⁹F", "count": 1, "role": "the defect's own", "place_Å": "0.01 -0.79 -0.85", "from_the_nearest_atom_with_the_most_spin_Å": 1.9, "neighbours": "2 Si at 1.90 to 1.94 Å", "spin_on_each_atom": {"HSE06": 0.074, "DD-PBE0": 0.074, "r²SCAN": 0.075, "PBEsol": 0.074}, "spin_in_its_sphere_in_HSE06": {"s": 0.003, "p": 0.053}, "isotropic_a_MHz": {"HSE06": 288, "DD-PBE0": 299, "r²SCAN": 307, "PBEsol": 241}, "core's_part_of_a_in_HSE06_MHz": -83.6, "axial_b_MHz": {"HSE06": 130, "DD-PBE0": 130, "r²SCAN": 133, "PBEsol": 124}, "principal_values_in_HSE06_MHz": [547, 162, 154], "axis_of_b_in_HSE06": "0.00 1.00 -0.05"}, {"nucleus": "¹H", "count": 1, "role": "the defect's own", "place_Å": "-0.01 0.51 0.93", "from_the_nearest_atom_with_the_most_spin_Å": 1.76, "neighbours": "2 Si at 1.76 to 1.77 Å", "spin_on_each_atom": {"HSE06": 0.193, "DD-PBE0": 0.194, "r²SCAN": 0.187, "PBEsol": 0.187}, "spin_in_its_sphere_in_HSE06": {"s": 0.067}, "isotropic_a_MHz": {"HSE06": 262, "DD-PBE0": 266, "r²SCAN": 272, "PBEsol": 237}, "axial_b_MHz": {"HSE06": 3.15, "DD-PBE0": 3.12, "r²SCAN": 3.35, "PBEsol": 3.39}, "principal_values_in_HSE06_MHz": [269, 260, 258], "axis_of_b_in_HSE06": "0.00 -0.28 0.96"}, {"nucleus": "²⁹Si", "count": 2, "role": "the one with the most spin in HSE06", "place_Å": "1.22 0.58 -0.34", "neighbours": "1 H at 1.76 Å, 3 N at 1.79 to 1.81 Å, 1 F at 1.90 Å and 1 Si at 2.47 Å", "spin_on_each_atom": {"HSE06": 0.243, "DD-PBE0": 0.244, "r²SCAN": 0.243, "PBEsol": 0.23}, "spin_in_its_sphere_in_HSE06": {"s": 0.03, "p": 0.057, "d": 0.028}, "isotropic_a_MHz": {"HSE06": -276, "DD-PBE0": -275, "r²SCAN": -283, "PBEsol": -281}, "axial_b_MHz": {"HSE06": -23.8, "DD-PBE0": -24.1, "r²SCAN": -24.3, "PBEsol": -22.0}, "principal_values_in_HSE06_MHz": [-324, -254, -251], "axis_of_b_in_HSE06": "0.83 -0.42 0.38"}, {"nucleus": "²⁹Si", "count": 2, "place_Å": "-2.83 -0.46 -2.73", "from_the_nearest_atom_with_the_most_spin_Å": 3.07, "neighbours": "1 O at 1.64 Å and 3 N at 1.72 to 1.73 Å", "spin_on_each_atom": {"HSE06": 0.009, "DD-PBE0": 0.008, "r²SCAN": 0.009, "PBEsol": 0.01}, "spin_in_its_sphere_in_HSE06": {"s": 0.002, "p": 0.003, "d": 0.001}, "isotropic_a_MHz": {"HSE06": -21.9, "DD-PBE0": -21.1, "r²SCAN": -23.8, "PBEsol": -25.9}, "axial_b_MHz": {"HSE06": -1.31, "DD-PBE0": -1.3, "r²SCAN": -1.4, "PBEsol": -1.38}, "principal_values_in_HSE06_MHz": [-24.5, -20.7, -20.4], "axis_of_b_in_HSE06": "0.19 0.96 0.20"}, {"nucleus": "¹⁴N", "count": 2, "place_Å": "1.87 0.76 -2.00", "from_the_nearest_atom_with_the_most_spin_Å": 1.79, "neighbours": "3 Si at 1.71 to 1.79 Å", "spin_on_each_atom": {"HSE06": 0.04, "DD-PBE0": 0.04, "r²SCAN": 0.04, "PBEsol": 0.041}, "spin_in_its_sphere_in_HSE06": {"s": 0.006, "p": 0.019}, "isotropic_a_MHz": {"HSE06": 20.1, "DD-PBE0": 20.2, "r²SCAN": 21.2, "PBEsol": 20.2}, "core's_part_of_a_in_HSE06_MHz": -1.15, "axial_b_MHz": {"HSE06": 1.69, "DD-PBE0": 1.7, "r²SCAN": 1.73, "PBEsol": 1.64}, "principal_values_in_HSE06_MHz": [23.5, 18.5, 18.4], "axis_of_b_in_HSE06": "0.82 0.03 -0.57", "quadrupole_coupling_eQVzz/h_MHz": {"HSE06": -2.38, "DD-PBE0": -2.4, "r²SCAN": -2.28, "PBEsol": -2.21}, "η_in_HSE06": 0.22}, {"nucleus": "¹⁷O", "count": 1, "place_Å": "-0.01 2.68 -2.60", "from_the_nearest_atom_with_the_most_spin_Å": 3.32, "neighbours": "2 Si at 1.62 Å", "spin_on_each_atom": {"HSE06": 0.027, "DD-PBE0": 0.027, "r²SCAN": 0.027, "PBEsol": 0.028}, "spin_in_its_sphere_in_HSE06": {"s": 0.001, "p": 0.007}, "isotropic_a_MHz": {"HSE06": -5.77, "DD-PBE0": -5.79, "r²SCAN": -6.86, "PBEsol": -5.85}, "core's_part_of_a_in_HSE06_MHz": 1.24, "axial_b_MHz": {"HSE06": -1.87, "DD-PBE0": -1.88, "r²SCAN": -2.15, "PBEsol": -1.84}, "principal_values_in_HSE06_MHz": [-9.5, -3.95, -3.85], "axis_of_b_in_HSE06": "0.00 -0.36 0.93", "quadrupole_coupling_eQVzz/h_MHz": {"HSE06": -5.24, "DD-PBE0": -5.28, "r²SCAN": -5.0, "PBEsol": -4.94}, "η_in_HSE06": 0.1}, {"nucleus": "¹⁴N", "count": 2, "place_Å": "1.85 2.10 0.42", "from_the_nearest_atom_with_the_most_spin_Å": 1.81, "neighbours": "3 Si at 1.71 to 1.81 Å", "spin_on_each_atom": {"HSE06": 0.027, "DD-PBE0": 0.026, "r²SCAN": 0.027, "PBEsol": 0.028}, "spin_in_its_sphere_in_HSE06": {"s": 0.002, "p": 0.011}, "isotropic_a_MHz": {"HSE06": 5.24, "DD-PBE0": 5.23, "r²SCAN": 6.55, "PBEsol": 5.01}, "core's_part_of_a_in_HSE06_MHz": -0.8, "axial_b_MHz": {"HSE06": 1.11, "DD-PBE0": 1.11, "r²SCAN": 1.21, "PBEsol": 1.09}, "principal_values_in_HSE06_MHz": [7.46, 4.2, 4.06], "axis_of_b_in_HSE06": "0.74 0.09 0.67", "quadrupole_coupling_eQVzz/h_MHz": {"HSE06": -2.35, "DD-PBE0": -2.37, "r²SCAN": -2.25, "PBEsol": -2.18}, "η_in_HSE06": 0.17}, {"nucleus": "¹⁷O", "count": 1, "place_Å": "-0.01 2.63 2.44", "from_the_nearest_atom_with_the_most_spin_Å": 3.66, "neighbours": "2 Si at 1.63 Å", "spin_on_each_atom": {"HSE06": 0.009, "DD-PBE0": 0.009, "r²SCAN": 0.009, "PBEsol": 0.011}, "spin_in_its_sphere_in_HSE06": {"p": 0.007}, "isotropic_a_MHz": {"HSE06": -3.59, "DD-PBE0": -3.6, "r²SCAN": -3.85, "PBEsol": -3.69}, "core's_part_of_a_in_HSE06_MHz": 1.19, "axial_b_MHz": {"HSE06": -1.68, "DD-PBE0": -1.66, "r²SCAN": -1.73, "PBEsol": -1.86}, "principal_values_in_HSE06_MHz": [-6.94, -1.93, -1.9], "axis_of_b_in_HSE06": "0.00 0.76 0.65", "quadrupole_coupling_eQVzz/h_MHz": {"HSE06": -5.08, "DD-PBE0": -5.11, "r²SCAN": -4.84, "PBEsol": -4.77}, "η_in_HSE06": 0.13}], "agreement_between_methods": {"about": "Each is against HSE06. The overlap is 1 − Σ|s − s′|/Σ(|s| + |s′|) over all atoms, and is 1 where their spins are the same. The counts and the mean are over the shells above that have a principal value of 5 MHz or more in HSE06, and the mean is of the changes' sizes, in the principal value whose axis lies nearest to that of HSE06's largest.", "DD-PBE0": {"overlap_of_the_atoms'_spins": 1.0, "shells_with_the_same_sign_of_a": "8 of 8", "same_strongest_shell": true, "mean_change_in_the_largest_principal_value_percent": 1}, "r²SCAN": {"overlap_of_the_atoms'_spins": 0.99, "shells_with_the_same_sign_of_a": "8 of 8", "same_strongest_shell": true, "mean_change_in_the_largest_principal_value_percent": 8}, "PBEsol": {"overlap_of_the_atoms'_spins": 0.97, "shells_with_the_same_sign_of_a": "8 of 8", "same_strongest_shell": true, "mean_change_in_the_largest_principal_value_percent": 6}}, "host_crystal": {"space_group": "Cmc2_1", "primitive_cell_Å": ["0.0000 0.0000 4.8559", "4.4423 2.7505 0.0000", "-4.4423 2.7505 0.0000"], "supercell_matrix": [[-2, 2, 1], [-2, -2, -1], [0, -2, 1]], "nearest_image_Å": 13.5}, "run_times": ["a rough start in PBEsol or PBEsol+U, an HSE06 relaxation, and the couplings in HSE06 and then in the three other methods, in VASP (161 atoms): 5,356 s on 16 vCPUs (AMD EPYC)."]}